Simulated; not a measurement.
{"formula": "LaGaO3", "space_group": "Pnma", "property": "electronic permittivity and Born charges", "method": {"name": "HSE06 perturbation theory, with the ions held, on the structure from r²SCAN", "program": "dft", "known_error": "In our tests of HSE06 on 19 crystals without moments, the electronic permittivity was typically 2% from the measured one, and at worst 35% too low."}, "notes": ["The indices and the reflectance, at normal incidence, hold well below the gap and above the vibrations, and the polarisability is by Clausius and Mossotti's relation. A single permittivity is a mean over directions, and the single index and the reflectance follow from the mean electronic permittivity. The principal indices are listed lowest first, and the birefringence is their spread.", "Tensors have x along a and y in the plane of a and b, and a Born tensor is that of the atom at its site's listed position, with a row for each direction of the field. An element's sites are numbered in the structure's order.", "The structure's stability wasn't tested in HSE06.", "The remaining notes are on the crystal's structure and ground state.", "The gap in r²SCAN is typically 20 to 30% too narrow, by our tests."], "structure": {"cell": {"a": 5.501, "b": 7.782, "c": 5.522}, "sites": [["La", "4c", 0.0203, 0.25, 0.4947], ["Ga", "4a", 0, 0, 0], ["O", "4c", -0.0086, 0.25, 0.9307], ["O", "8d", 0.2261, 0.5371, 0.7267]], "relaxed_in": "r²SCAN", "starting_structure": "a measured one from the Crystallography Open Database"}, "values": {"electronic_permittivity": 4.37, "refractive_index": 2.09, "principal_refractive_indices": [2.077, 2.083, 2.11], "birefringence": 0.033, "reflectance_below_the_gap": 0.124, "electronic_polarisability_Å3_per_formula_unit": 7.46, "electronic_permittivity_tensor": [[4.34, 0, 0], [0, 4.32, 0], [0, 0, 4.45]], "born_charges_e": [{"site": "La", "mean": 4.24, "tensor": [[4.19, 0, 0.08], [0, 4.08, 0], [0.18, 0, 4.46]]}, {"site": "Ga", "mean": 3.36, "tensor": [[3.31, -0.06, 0.07], [0, 3.38, 0.13], [0.01, -0.03, 3.38]]}, {"site": "O1", "mean": -2.53, "tensor": [[-2.26, 0, 0.1], [0, -2.74, 0], [0.14, 0, -2.6]]}, {"site": "O2", "mean": -2.53, "tensor": [[-2.62, 0.05, 0.16], [0.08, -2.36, -0.01], [0.15, -0.03, -2.62]]}]}, "ground_state": {"method": "r²SCAN", "program": "dft", "energy_above_hull_meV_per_atom": 0, "magnetic_order": "none"}, "notes_on_the_results": {"notes": ["The field's k-mesh was a little too coarse. So the response is corrected by two thirds of the change that r²SCAN shows from that mesh to a converged one, since HSE06's electronic permittivity changed by about that share in our tests. Uncorrected, its mean is 4.36."]}, "run_times": {"this_property": ["HSE06 single point (20 atoms, 18 k-points): 39 s on 16 vCPUs (AMD EPYC).", "HSE06 DFPT permittivity and Born charges with their ground state (20 atoms, 18 k-points): 4.8 min on 16 vCPUs (AMD EPYC).", "r²SCAN DFPT permittivity and Born charges with their ground state, 2 runs (20 atoms): 25 s (18 k-points) and 68 s (36 k-points, 144-point k-mesh for the field's response in a reduced basis) on 16 vCPUs (AMD EPYC).", "Together these used 1.9 vCPU-hours."]}}